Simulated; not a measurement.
{"formula": "SrMnSeO6", "space_group": "P312", "property": "altermagnetism and spin splitting", "method": {"name": "r²SCAN+U (U = 1.7 eV on Mn)", "program": "dft", "known_error": "Its classing of a given order agreed with a second analysis for all 137 antiferromagnets in our tests, so it is as sure as the calculated order and structure."}, "notes": ["These values belong to the calculated collinear order, which may well not be the real one, and another order would have others.", "The remaining notes are on the crystal's structure and ground state.", "In our tests on oxides, the gap in r²SCAN with a U missed measured ones by 0.5 eV on average, and was about as often too wide as too narrow.", "r²SCAN+U can choose the wrong magnetic order, or give one to a crystal that really has none."], "values": {"is_altermagnet": false, "largest_spin_moment_within_a_sphere_μB": 2.58}, "structure": {"cell": {"a": 4.91, "c": 5.411}, "sites": [["Sr", "1a", 0, 0, 0], ["Mn", "1d", "1/3", "2/3", 0.5], ["Se", "1f", "2/3", "1/3", 0.5], ["O", "6l", 0.3873, 0.0145, 0.6902]], "relaxed_in": "r²SCAN+U (U = 1.7 eV on Mn)", "starting_structure": "a calculated one, made by putting other elements into a structure from the Materials Project or the Crystallography Open Database and relaxing it with the learned potential PET-OMat"}, "ground_state": {"method": "r²SCAN+U", "program": "dft", "energy_above_hull_meV_per_atom": 81, "magnetic_order": "antiferromagnetic"}, "notes_on_the_results": {"notes": ["In the calculated order, spins are opposed in 2/3 of the Mn–Mn pairs at 4.91 Å and in none at 5.41 Å. The real crystal's pattern can be another.", "It isn't an altermagnet, since a translation takes one spin's atoms to the other's, which makes the two spins' bands the same at every k-point. None of the orders that were searched is one."]}}